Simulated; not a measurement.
{"series": "Core levels after a step on several surfaces: first SiMe₃(NMe₂) binds at X–H and loses NMe₂ as HNMe₂; and in this step AlMe₃ monomer displaces the grafted silyl group, which leaves with Me", "what_changes": "the surface", "about": "These values are gathered from the members' own records, and the series may have further members that aren't given here. A pair of members is compared in the methods that have both. The methods disagree on it if two put it in opposite orders, each by more than any stated margin, and it's otherwise too close to tell if one is within that margin. Signs are counted likewise. A percentage is null where the mean size is within the margin. Agreement between methods doesn't show that they're right.", "quantities": [{"quantity": "Al 2p3/2 binding energy from the clean face's vacuum level, in eV", "methods_and_checks": ["Plane-wave PAW DFT in VASP 6.6.1, as the difference of total energies with and without a core hole, corrected on a surface for the hole's periodic images. Each functional takes the same structure, which r²SCAN+rVV10 in our DFT code relaxed, mostly from a learned potential's proposal. Each element's binding energies are tied to one measured line, so the functionals' agreement on their size shows little, and it's their changes between members that test them. The runs have a frozen core, and on our test molecules r²SCAN's 2p shifts of Al, Si, P and S were on average 6 to 7% larger than all-electron PySCF's, by up to 0.6 eV, and some metals' were off by as large a share or more. A small shift whose initial- and final-state parts nearly cancel can be off by a larger one. A member with unlike atoms of an element gives the sort that its note names. Unless the quantity names an element, that atom can be of another element from one member to the next, as the one that binds comes first. Outside metals each face has its own zero, its vacuum level, so a change of binding energy between faces includes that of their potentials, and spectra wouldn't show it as it stands. Members can differ in their site and coverage, and their own records have the known errors."], "members": [{"member": "hydroxylated α-Al₂O₃(0001), with 15.3 bridging OH per nm²", "note": "2p3/2 of Al in C2H6Al, bonded to 2 C, and to 2 O of the surface; its own record has a doubt; its sort is unchecked against measurements", "r²SCAN": 77.24, "HSE06": 77.16, "PBEsol": 77.13}, {"member": "α-cristobalite SiO₂(101) with 4.9 single silanols per nm²", "note": "2p3/2 of Al in C2H6Al, bonded to 2 C, and to 2 O of the surface; its sort is unchecked against measurements", "r²SCAN": 79.08, "HSE06": 79.04, "PBEsol": 78.95}], "agreement": {"margin": 0.1, "all methods": {"on_each_member's_sign": {"agree": 2, "disagree": 0}, "on_each_pair's_order": {"agree": 1, "disagree": 0}}, "HSE06 against r²SCAN": {"on_each_member's_sign": {"agree": 2, "disagree": 0}, "on_each_pair's_order": {"agree": 1, "disagree": 0}, "mean_difference": -0.06, "mean_absolute_difference_as_percent_of_the_mean_size": 0.1, "mean_absolute_difference_in_changes_between_members_as_percent_of_their_mean_size": 2.2}, "PBEsol against r²SCAN": {"on_each_member's_sign": {"agree": 2, "disagree": 0}, "on_each_pair's_order": {"agree": 1, "disagree": 0}, "mean_difference": -0.12, "mean_absolute_difference_as_percent_of_the_mean_size": 0.2, "mean_absolute_difference_in_changes_between_members_as_percent_of_their_mean_size": 1.1}}}, {"quantity": "C 1s binding energy from the clean face's vacuum level, in eV", "methods_and_checks": ["Plane-wave PAW DFT in VASP 6.6.1, as the difference of total energies with and without a core hole, corrected on a surface for the hole's periodic images. Each functional takes the same structure, which r²SCAN+rVV10 in our DFT code relaxed, mostly from a learned potential's proposal. Each element's binding energies are tied to one measured line, so the functionals' agreement on their size shows little, and it's their changes between members that test them. The runs have a frozen core, and on our test molecules r²SCAN's 2p shifts of Al, Si, P and S were on average 6 to 7% larger than all-electron PySCF's, by up to 0.6 eV, and some metals' were off by as large a share or more. A small shift whose initial- and final-state parts nearly cancel can be off by a larger one. A member with unlike atoms of an element gives the sort that its note names. Unless the quantity names an element, that atom can be of another element from one member to the next, as the one that binds comes first. Outside metals each face has its own zero, its vacuum level, so a change of binding energy between faces includes that of their potentials, and spectra wouldn't show it as it stands. Members can differ in their site and coverage, and their own records have the known errors."], "members": [{"member": "hydroxylated α-Al₂O₃(0001), with 15.3 bridging OH per nm²", "note": "1s of C in C2H6Al, bonded to 3 H and Al; its own record has a doubt; its sort is unchecked against measurements", "r²SCAN": 287.61, "HSE06": 287.63, "PBEsol": 287.71}, {"member": "α-cristobalite SiO₂(101) with 4.9 single silanols per nm²", "note": "1s of C in C2H6Al, bonded to 3 H and Al; its sort is unchecked against measurements", "r²SCAN": 289.08, "HSE06": 289.12, "PBEsol": 289.16}], "agreement": {"margin": 0.1, "all methods": {"on_each_member's_sign": {"agree": 2, "disagree": 0}, "on_each_pair's_order": {"agree": 1, "disagree": 0}}, "HSE06 against r²SCAN": {"on_each_member's_sign": {"agree": 2, "disagree": 0}, "on_each_pair's_order": {"agree": 1, "disagree": 0}, "mean_difference": 0.03, "mean_absolute_difference_as_percent_of_the_mean_size": 0.0, "mean_absolute_difference_in_changes_between_members_as_percent_of_their_mean_size": 1.4}, "PBEsol against r²SCAN": {"on_each_member's_sign": {"agree": 2, "disagree": 0}, "on_each_pair's_order": {"agree": 1, "disagree": 0}, "mean_difference": 0.09, "mean_absolute_difference_as_percent_of_the_mean_size": 0.0, "mean_absolute_difference_in_changes_between_members_as_percent_of_their_mean_size": 1.4}}}, {"quantity": "shift from the substrate's own line, of a surface atom that the species has changed, in eV", "methods_and_checks": ["Plane-wave PAW DFT in VASP 6.6.1, as the difference of total energies with and without a core hole, corrected on a surface for the hole's periodic images. Each functional takes the same structure, which r²SCAN+rVV10 in our DFT code relaxed, mostly from a learned potential's proposal. Each element's binding energies are tied to one measured line, so the functionals' agreement on their size shows little, and it's their changes between members that test them. The runs have a frozen core, and on our test molecules r²SCAN's 2p shifts of Al, Si, P and S were on average 6 to 7% larger than all-electron PySCF's, by up to 0.6 eV, and some metals' were off by as large a share or more. A small shift whose initial- and final-state parts nearly cancel can be off by a larger one. A member with unlike atoms of an element gives the sort that its note names. Unless the quantity names an element, that atom can be of another element from one member to the next, as the one that binds comes first. Outside metals each face has its own zero, its vacuum level, so a change of binding energy between faces includes that of their potentials, and spectra wouldn't show it as it stands. Members can differ in their site and coverage, and their own records have the known errors."], "members": [{"member": "hydroxylated α-Al₂O₃(0001), with 15.3 bridging OH per nm²", "note": "1s of surface O bonded to 2 Al, and to Al of the species; its own record has a doubt; its sort is unchecked against measurements", "r²SCAN": -0.17, "HSE06": -0.17, "PBEsol": -0.18}, {"member": "α-cristobalite SiO₂(101) with 4.9 single silanols per nm²", "note": "1s of surface O bonded to Si, and to Al of the species; its sort is unchecked against measurements", "r²SCAN": -1.34, "HSE06": -1.37, "PBEsol": -1.29}], "agreement": {"margin": 0.1, "all methods": {"on_each_member's_sign": {"agree": 2, "disagree": 0}, "on_each_pair's_order": {"agree": 1, "disagree": 0}}, "HSE06 against r²SCAN": {"on_each_member's_sign": {"agree": 2, "disagree": 0}, "on_each_pair's_order": {"agree": 1, "disagree": 0}, "mean_difference": -0.015, "mean_absolute_difference_as_percent_of_the_mean_size": 2.0, "mean_absolute_difference_in_changes_between_members_as_percent_of_their_mean_size": 2.6}, "PBEsol against r²SCAN": {"on_each_member's_sign": {"agree": 2, "disagree": 0}, "on_each_pair's_order": {"agree": 1, "disagree": 0}, "mean_difference": 0.02, "mean_absolute_difference_as_percent_of_the_mean_size": 4.0, "mean_absolute_difference_in_changes_between_members_as_percent_of_their_mean_size": 5.1}}}]}